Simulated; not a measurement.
{"formula": "K2Sm2IrO7", "space_group": "R-3c", "property": "refractive index and optical absorption", "method": {"name": "r²SCAN by independent particles, moved to HSE06's gap, without excitons, local fields, phonons or spin–orbit coupling", "program": "our DFT code", "known_error": "We have no test on magnets or with 4f electrons held in the core, and in our tests on 54 other crystals with direct gaps over 1.2 eV, it missed the refractive index measured below the gap by 3% on average."}, "notes": ["The shift exceeds the gap that it corrects, so the strength of the absorption near the edge is uncertain. Where that absorption is strong, the index is uncertain too, even at long wavelengths. In a magnet one shift for all transitions is crude, and those within an ion's own shell, which colour many such crystals, are missing. If p, d or f levels of Ir form a band edge, spin–orbit coupling mixes them, which can brighten a weak or forbidden transition, though not one that parity forbids. The 4f electrons of Sm are held in the core, so every transition from or to them is missing, and the real crystal can absorb light below these onsets.", "Spin–orbit coupling, which is left out, may change the gap and this spectrum.", "Spin–orbit coupling, which is left out, may lower the onsets.", "The onsets share the error of HSE06's gap. In our one test on a magnet of a 4d or 5d metal HSE06's gap was about 2 eV wider than the measured one, and in 44 magnetic insulators of 3d metals it missed by 0.7 eV on average.", "The remaining notes are on the crystal's structure and ground state.", "Sm is calculated as trivalent, with its 4f electrons held in the core, so their moment and levels are left out. Its PAW file is pslibrary's, regenerated with an added f projector that was set by agreement with VASP.", "Sm's empty 4f level may really lie below the conduction band, and narrow the gap.", "The ground state's values with spin–orbit coupling are our DFT code's without it, plus the changes that VASP finds in r²SCAN, since our DFT code can't add it with our PAW files that hold 4f electrons in the core.", "The magnetic orders were compared without spin–orbit coupling, which is strong on Ir, and can change which is lowest.", "r²SCAN can choose the wrong magnetic order, or give one to a crystal that really has none."], "caution": "Some of these results are doubtful; see the notes after them.", "values": {"refractive_index_at_long_wavelengths": 2.27, "electronic_permittivity": 5.16, "refractive_index_at_589_nm": 3.03, "refractive_index_at_589_nm_by_polarisation": {"across c": 3.05, "along c": 2.99}, "birefringence_at_long_wavelengths": 0.093, "birefringence_at_589_nm": 0.15, "abbe_number": null, "onset_of_direct_absorption_at_1_per_μm_eV": 2.06, "onset_above_band_gap_eV": 0.11, "onset_of_direct_absorption_at_10_per_μm_eV": 2.18, "direct_absorption_at_589_nm_per_μm": 4.9, "efficiency_of_an_ideal_solar_cell_0.5_μm_thick_by_direct_absorption_percent": 20.6}, "structure": {"cell": {"a": 5.635, "c": 37.738}, "sites": [["K", "12c", 0, 0, 0.0869], ["Sm", "12c", 0, 0, 0.191], ["Ir", "6b", 0, 0, 0], ["O", "6a", 0, 0, 0.25], ["O", "36f", 0.0121, 0.4226, 0.1938]], "relaxed_in": "r²SCAN", "starting_structure": "a calculated one from the Materials Project"}, "ground_state": {"method": "r²SCAN", "program": "our DFT code", "energy_above_hull_meV_per_atom": 0, "magnetic_order_without_4f_moments": "antiferromagnetic"}, "notes_on_the_results": {"notes": ["Every transition is moved up by 1.00 eV, which makes the least direct gap 2.01 eV, as in HSE06. The band gap in HSE06 is 1.95 eV, and without phonons nothing is absorbed between the two.", "The transition across r²SCAN's least direct gap is forbidden or nearly so: its Kane energy 2|p|²/m is under 0.01 eV. No transition at that point up to 3.0 eV higher has a mean Kane energy of 1 eV.", "The polarisations' onsets lie close together: their spread, from where one reaches 1 per μm to where all do, is 0.02 eV.", "Up to 9 eV, the mean ε₂, smoothed, has 5 peaks, of which the lowest in energy and the most prominent are 4.4 at 2.6 eV, 4.3 at 3.7 eV, 0.91 at 5.3 eV and 6.2 at 7.5 eV.", "Light of 589 nm lies above the direct gap, so the index there is the real part of a complex one, which we haven't tested and which can change fast with the wavelength. The mean index rises by 0.2134 from 656 to 486 nm, for an Abbe number of 9.5, which doesn't count, since the crystal absorbs at or near those wavelengths.", "Sunlight (AM1.5G) offers 15.7 mA/cm² above the band gap of 1.95 eV, of which a film 500 nm thick on a mirror, with no reflection at its front, absorbs 13.6 by direct transitions. With only the radiative loss of a perfect absorber with that gap, a film's efficiency would be 20.6%. That is as uncertain as the absorption near the edge.", "The order of its spins splits polarisations that the given structure makes alike, so the spread of the onsets is unsure, and the birefringence may owe something to that order.", "The remaining notes are on the crystal's structure and ground state.", "Without a U, the gap in r²SCAN of a compound with moments on an open d shell can be several times too narrow."]}, "run_times": {"this_property": ["Our DFT code, HSE06 single point with band energies (48 atoms, 12 k-points, bands at 9 k-points, spin-polarised): 18 min on 32 vCPUs (AMD EPYC).", "Our DFT code, r²SCAN single point with independent-particle optics, 2 runs (48 atoms, 72 k-points, spin-polarised): 2.1 min (1 k-point for the optics, 122 empty bands) and 1.8 h (206 empty bands) on 16 vCPUs (AMD EPYC).", "Together these used 39 vCPU-hours."]}}